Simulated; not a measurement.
{"step": "ScI2* → ScI* + I*", "face": "Al₃Sc(111)", "about": "Part of a network of reactions for the thermal atomic layer deposition of Al3Sc on itself. The slab was cut from the crystal at rev-vdW-DF2's lattice (a = 4.094 Å), and is 7.3 Å thick, with its lowest 50% of atoms held and Al and Sc outermost. In rev-vdW-DF2 it had the lowest surface energy of 9 endings of 5 low-index faces that aren't polar, each in its smallest cell, at chemical potentials midway between those of the film's equilibria with its two neighbouring solids. In rev-vdW-DF2's tests of this slab with Cl, CO and an adatom, a finer k-mesh than the energies' moved an energy of adsorption by up to 0.03 eV (2.3%), a wider cell (where the site was the same) by 0.04 eV (2.8%), and more held layers by 0.11 eV (7.6%), where the percentages are of those energies' mean size.", "method": "Plane-wave PAW DFT in our DFT code. rev-vdW-DF2 made the structures and vibrations, from starts that learned potentials proposed, and r²SCAN+rVV10, optB88-vdW and RPBE are single points on those structures. optB88-vdW is close kin to rev-vdW-DF2, so their agreement shows little, and RPBE has no dispersion, so it binds large fragments too weakly. A star marks what is adsorbed. Each fragment is alone in its cell on a clean face, where a film that grows is crowded and rough. Energies are electronic, with no zero-point energy unless they say so. The slab is Al48Sc16, with its lowest 32 atoms held, in a cell of 1.16 nm² by 25 Å, with a dipole correction. Its k-mesh is 2×2 shifted for structures and 3×3 shifted for energies, which are extrapolated from a Gaussian smearing of 0.2 eV. Each energy had a search for lower electronic states. rev-vdW-DF2's also tested for a magnet, and the other methods have spin only where it found one. Wavenumbers are with the slab held still, so by the reduced mass the stretch of a bond to one of its atoms is too low, by up to about half where that atom is much the lighter. Reactants and products are each at their lowest found, and apart, from runs that aren't among those timed here. Atoms count as bonded within 1.22 times the sum of their covalent radii plus 0.1 Å, and hollows of different stacking aren't told apart.", "search": "The learned potential PET-MAD began 18 scans and 40 guesses with the bonds half made, and refined the lowest, which it also tried at 24 other places. Another learned potential climbed from 32 copies of the lowest tops. DFT tried 3 of the lowest paths, and a lower one may exist. Moves between sites and conformers are taken to be faster than the step. One calculator jumped between all these structures, which is the likely cause of any warning on its trajectory's energy.", "known_errors": ["Against 15 barriers of small molecules on Ru, Rh, Ir and NiAl, derived from measurements (three are those of functionals that match molecular beams, one of them RPBE), the mean absolute error was 0.41 eV (46% of the mean size) in rev-vdW-DF2, 0.50 (55%) in r²SCAN+rVV10, 0.35 (39%) in optB88-vdW and 0.16 (18%) in RPBE. On average rev-vdW-DF2 put the 7 from the gas 0.56 eV (77%) too low, the 5 splittings on the surface 0.29 eV (31%) too low and the 3 recombinations 0.28 eV (22%) too high. In rev-vdW-DF2, 29 differences between them of over 0.2 eV (0.87 on average) were 58% off, and 86% had the right sign. So rev-vdW-DF2 missed our pass mark (0.2 eV and 25%, with differences under 50% off and 85% right in sign). RPBE met it. Trends between faces are barely tested. No measured case had a halogen, a precursor or a large ligand, or was on Mo or a silicide.", "In all 26 whole reactions that were checked against tabulated enthalpies (of metal halides, carbonyls and RuO₄), all four methods put the way from the gaseous precursor to the film too far uphill, by a mean 1.6 to 1.9 eV a molecule (47% to 57% of the mean size). Their spread doesn't show this error, and how it's shared among the steps is unknown.", "A random 162 steps were searched again on PET-MAD alone, about three times as hard and from another seed. In rev-vdW-DF2 its top was over 0.1 eV lower (about 14% of a typical barrier) in 24, and that much higher in 11. Only 10 of the lower ones were converged saddles that lead to the products, and those were at most 0.5 eV lower.", "As a test of the program alone, VASP made r²SCAN+rVV10 single points on the same structures for 1099 steps of smaller fragments without spin. Its barriers differed from our DFT code's by a mean 0.004 eV (0.6% of their mean size), and by at most 0.03."], "outcome": "The top is a saddle that was converged on DFT's forces, with a negative curvature along its mode. DFT relaxations from its two sides gave the structures before and after it. Those could stop at 0.05 eV/Å, so either may be a shelf and no true minimum.", "top_above_the_reactants_eV": {"rev-vdW-DF2": 0.81, "r²SCAN+rVV10": 0.9, "optB88-vdW": 0.83, "RPBE": 0.83, "range": "0.09 eV, 11% of their mean size (0.09 eV without RPBE)"}, "reaction_energy_eV": {"rev-vdW-DF2": 0.78, "r²SCAN+rVV10": 0.83, "optB88-vdW": 0.82, "RPBE": 0.8, "range": "0.05 eV, 6% of their mean size (0.05 eV without RPBE)", "signs": "agree"}, "rates": {"about": "By transition-state theory, at kT/h over the highest in free energy of the top and the two sides, with no tunnelling, diffusion or count of equivalent paths. Where two fragments meet, a constant is per site, and is to be multiplied by both coverages. The adsorbate's atoms vibrate harmonically on a rigid slab, with imaginary modes and those under 50 cm⁻¹ raised to that, which understates the entropy of what is loosely bound.", "°C": [200, 300, 400], "forward": {"rev-vdW-DF2_zero_point_change_to_the_top_eV": -0.01, "rev-vdW-DF2_prefactor_over_the_top_at_300_°C_per_s": "2.4e+12", "log10_rate_constant_per_s": {"rev-vdW-DF2": [3.8, 5.3, 6.4], "r²SCAN+rVV10": [2.8, 4.5, 5.7], "optB88-vdW": [3.7, 5.2, 6.3], "RPBE": [3.6, 5.2, 6.2], "range": [1.0, 0.8, 0.7], "range_without_RPBE": [1.0, 0.8, 0.7]}}, "backward": {"rev-vdW-DF2_zero_point_change_to_the_top_eV": 0.0, "rev-vdW-DF2_prefactor_over_the_top_at_300_°C_per_s": "1.6e+12", "log10_rate_constant_per_s": {"rev-vdW-DF2": [11.9, 12.0, 12.0], "r²SCAN+rVV10": [11.5, 11.6, 11.7], "optB88-vdW": [12.2, 12.2, 12.2], "RPBE": [12.0, 12.0, 12.0], "range": [0.7, 0.6, 0.5], "range_without_RPBE": [0.7, 0.6, 0.5]}}}, "in_rev-vdW-DF2": {"apart": {"ScI2*": "Sc to 3 Al; I to 1 Sc (×2)", "ScI*": "Sc to 3 Al and 1 Sc; I to 1 Sc", "I*": "I to 2 Al and 1 Sc"}, "along_the_path": {"before": {"eV_against_the_top_on_the_structures_mesh": -0.83, "parting_Sc1–I2_Å": 2.79, "bonded": "Sc to 3 Al; I to 1 Sc (×2)"}, "top": {"eV_against_the_top_on_the_structures_mesh": 0.0, "parting_Sc1–I2_Å": 4.44, "bonded": "Sc to 3 Al and 1 Sc; I to 1 Sc (×2)"}, "after": {"eV_against_the_top_on_the_structures_mesh": -0.03, "parting_Sc1–I2_Å": 5.0, "bonded": "Sc to 3 Al and 1 Sc; I to 2 Al and 1 Sc; I to 1 Sc"}}, "at_the_top": {"bonds_to_the_slab_Å": {"Sc1–Al(s)": [2.71, 2.8, 2.88], "Sc1–Sc(s)": [3.66], "I2–Sc(s)": [2.83], "I3–Sc(s)": [3.09]}, "own_bonds_Å": {"Sc1–I3": 2.77}, "bader_charge_e": -0.03, "bader_charges_e": {"Sc1": 1.24, "I2": -0.62, "I3": -0.65}, "work_function_eV": {"clean": 4.43, "with_it": 4.23}, "d_band_centre_of_the_bonded_atoms_when_clean_eV": 1.95, "largest_move_of_a_slab_atom_Å": 0.25, "wavenumbers_cm-1": "32i 17 23 46 65 101 107 193 236", "structure_Å": "Sc1 0.00 0.00 2.02; I2 -3.71 2.38 2.56; I3 0.07 -2.58 3.04; Sc(s) 0.17 -3.03 -0.02; Al(s) 0.17 1.97 -0.07; Al(s) 1.69 -0.59 -0.13; Al(s) -1.37 -0.60 -0.23; Sc(s) -2.72 1.91 -0.05"}}, "run_times": ["a search for a fragment's poses with the learned potential PET-MAD (67 atoms): 329 s on 16 vCPUs (AMD EPYC).", "a search for a step's saddles with the learned potential PET-MAD (67 atoms): 950 s on 16 vCPUs (AMD EPYC).", "rev-vdW-DF2 search for a saddle and its ends in our DFT code, with the learned potential PET-MAD choosing the steps, 2 runs (67 atoms): 321 to 582 s each on 16 vCPUs (AMD EPYC).", "rev-vdW-DF2 relaxation of a slab in our DFT code (64 atoms): 17 s on 16 vCPUs (AMD EPYC).", "rev-vdW-DF2 single point on a slab in our DFT code, with a search for lower electronic states, 3 runs (64 to 67 atoms): 14 to 195 s each on 16 vCPUs (AMD EPYC).", "r²SCAN+rVV10 single point on a slab in our DFT code, with a search for lower electronic states, 2 runs (64 to 67 atoms): 59 to 95 s each on 16 vCPUs (AMD EPYC).", "optB88-vdW single point on a slab in our DFT code, with a search for lower electronic states, 2 runs (64 to 67 atoms): 23 to 49 s each on 16 vCPUs (AMD EPYC).", "RPBE single point on a slab in our DFT code, with a search for lower electronic states, 2 runs (64 to 67 atoms): 12 to 46 s each on 16 vCPUs (AMD EPYC, Intel Xeon).", "searches for saddles and their ends with a learned potential, and not DFT (67 atoms): 22 s on one shared H100.", "rev-vdW-DF2 force constants of an adsorbate by finite differences in our DFT code (67 atoms): 214 s on 16 vCPUs (AMD EPYC)."]}